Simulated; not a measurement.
{"material": "amorphous SiO₂/largely crystalline HfO₂ with an oxide layer of 75% Zr and 25% Na", "family": "dipole layers between amorphous silica and largely crystalline hafnia", "design": {"dopant": "Zr", "codopant": "Na", "share": 25}, "added_cations_1e14_per_cm2": {"Na": 1.81, "Zr": 5.44}, "method": "Learned potentials made this structure. NEP89 quenched the two films, and PET-MAD relaxed them, and then, with every mass set to 25 u, melted the middle of the stack at 5000 K, held it at 3200 K for 4.5 ps, cooled it to 1400 K in 9 ps and then to 100 K, and relaxed it. r²SCAN at 500 eV (PAW, Γ point, dipole correction) then relaxed it for up to 12 steps, towards 0.12 eV/Å. Atoms tagged 0 stayed where the potentials put them, and those tagged 2 moved as one body. The undoped stacks' and crystalline oxides' values were calculated beforehand in the DFT code, with the same PAW files. A threshold shift is the vacuum step of a blank, which is the same stack with a layer of HfO₂, less this stack's.", "check_against_measurements": "This method missed its check: for six elements, differences between mean shifts were 0.32 V off, where 0.25 was allowed and predicting no change gives 0.44. That supports a large change's direction, and not its size. The other quantities are unchecked. No measured shift was compared for Na. No measured shift was compared for Zr.", "limits": "There is no silicon channel, gate metal or fixed charge, and the layer was put at the interface by hand. The potentials have no explicit long-range electrostatics. PET-MAD's energies favour large dipoles more than r²SCAN's do, so it probably exaggerates differences between layers. The slab's free faces can set its gap. The melt's height is fixed by an assumed volume for each oxide, which the added thickness mostly repeats.", "note": "This is one small glass. Its step scatters from glass to glass by 0.6 to 1.2 V, depending on the layer, so only the mean of many is a prediction. A state's shares are as the DFT code divides it among the atoms, and another division would give other shares.", "zero_of_the_shifts": "The blank only adds HfO₂ to HfO₂, which should shift nothing, yet its vacuum step lies 0.26 ± 0.05 V from that of the stack with no layer, for an unknown cause. So the zero of these shifts is unsure by about that much, and those from the blank were mostly more negative than the measured ones.", "threshold_shift_of_all_cells_V": {"mean": -0.462, "standard_error": 0.076, "cells": 128, "mean_from_the_stack_with_no_layer": -0.198}, "r2SCAN": {"vacuum_step_hafnia_less_silica_eV": -0.971, "slab_gap_eV": 4.097, "highest_filled_state_shares": {"O": 0.94, "Si": 0.0, "Hf": 0.03, "Zr": 0.02, "Na": 0.0}, "lowest_empty_state_shares": {"O": 0.34, "Si": 0.01, "Hf": 0.14, "Zr": 0.52, "Na": 0.0}, "threshold_shift_V": 0.055, "largest_force_left_eV_per_angstrom": 0.083, "dopants": {"Na": {"effective_coordination_number": 3.58, "oxygen_bond_angstrom": 2.424, "share_of_its_oxygens_on_Si": 0.62, "share_of_its_oxygens_on_Hf": 0.62}, "Zr": {"effective_coordination_number": 5.68, "oxygen_bond_angstrom": 2.125, "share_of_its_oxygens_on_Si": 0.24, "share_of_its_oxygens_on_Hf": 0.72}}, "Si_O_Si_bridges": 43, "oxygens_on_one_Si": 10, "O_O_bonds": 0}, "structure_from_the_learned_potentials": {"cell_angstrom": [10.5, 10.5, 30.0], "elements": "O O O O O O O O O O Si O O Si O Si O Si Si Si O O Si O Si Si O O O O O O O O O Si Si Si Si O O O O Si Si Si Si O O O O O O Si O Si Si Si O Si Si O O O Si O O O O O O O O O Hf O O Hf O O O O Hf Hf O Hf Hf O O O O O O O Hf Hf Hf O O O Hf O O O O Hf O O O O O Hf Hf O O O O Hf O O O Hf Hf O O Hf Hf O O O Hf O Hf O O Hf Hf O Hf O Hf O O O O Zr O Zr O O Zr O O Na O Zr Zr O Zr O Na O O O O", "tags": "111111010110011001101100110001111110100000001100101011010100010101000000212212122222111121121111122112211112221212222211212122112222211111212211111111111111111111111", "positions_angstrom": [[2.145, 5.075, 12.178], [8.04, 7.796, 19.289], [9.725, 10.157, 11.624], [1.334, 0.679, 10.623], [10.115, 4.734, 11.268], [0.858, 2.854, 12.168], [4.453, 9.65, 7.255], [10.327, 0.993, 14.029], [8.537, 1.467, 6.806], [8.678, 6.832, 11.381], [3.489, 4.42, 11.578], [7.376, 3.233, 5.493], [0.946, 4.693, 7.495], [4.598, 8.278, 14.34], [5.791, 10.408, 10.977], [6.876, 3.673, 9.416], [5.668, 2.308, 7.018], [5.747, 9.053, 11.845], [1.688, 2.275, 10.863], [7.638, 4.477, 6.534], [7.581, 4.644, 10.47], [6.941, 2.118, 9.953], [7.037, 1.801, 6.278], [3.736, 7.984, 9.314], [9.934, 1.909, 15.391], [10.45, 10.349, 10.132], [4.227, 7.091, 6.907], [0.634, 2.072, 7.086], [2.06, 8.692, 7.388], [0.053, 8.824, 13.851], [4.673, 4.336, 12.656], [3.883, 5.514, 10.442], [4.51, 6.729, 13.867], [3.204, 8.715, 14.972], [0.185, 5.348, 13.765], [10.15, 5.696, 7.519], [7.755, 7.1, 12.687], [1.544, 3.213, 7.824], [5.978, 0.838, 9.665], [6.539, 0.26, 5.901], [0.088, 8.867, 9.22], [5.784, 6.479, 8.884], [7.687, 3.846, 8.032], [4.573, 2.698, 8.144], [5.408, 5.398, 13.632], [4.648, 6.838, 9.977], [0.469, 8.68, 7.638], [9.09, 5.178, 6.393], [7.18, 8.584, 12.398], [5.279, 3.87, 9.059], [6.738, 5.864, 12.847], [10.352, 9.984, 6.863], [3.209, 2.843, 11.196], [9.705, 10.124, 13.321], [9.738, 0.863, 8.993], [0.664, 4.497, 12.462], [5.798, 6.813, 7.276], [8.965, 5.51, 10.501], [4.536, 1.378, 9.1], [9.944, 0.983, 7.393], [3.575, 8.362, 7.725], [8.248, 10.163, 14.076], [6.461, 5.6, 6.447], [9.836, 0.964, 16.711], [6.073, 9.755, 7.118], [4.769, 9.341, 13.098], [9.519, 5.755, 9.012], [6.605, 8.215, 6.966], [3.15, 3.108, 7.483], [6.627, 10.364, 8.534], [1.504, 2.949, 9.412], [10.481, 7.232, 7.121], [4.676, 1.338, 22.69], [2.772, 5.124, 15.746], [1.174, 8.06, 24.079], [1.171, 9.314, 22.496], [9.94, 10.276, 20.831], [6.423, 5.475, 22.979], [6.768, 0.354, 16.623], [1.176, 6.588, 22.691], [6.422, 4.1, 24.449], [8.17, 9.316, 22.496], [9.924, 5.477, 22.979], [4.676, 2.808, 24.081], [6.57, 5.268, 20.8], [1.162, 4.008, 20.229], [8.348, 3.914, 20.321], [2.882, 7.986, 20.952], [8.173, 6.591, 22.689], [5.191, 7.726, 19.658], [6.116, 3.123, 17.12], [1.177, 4.062, 22.499], [6.364, 10.22, 20.834], [8.379, 2.851, 18.323], [2.573, 8.629, 16.84], [1.361, 9.353, 20.374], [9.954, 1.378, 18.723], [2.926, 1.66, 24.507], [2.923, 4.101, 24.457], [4.69, 0.715, 18.842], [6.532, 6.376, 19.092], [9.919, 1.662, 24.506], [2.926, 6.912, 24.507], [6.495, 5.78, 17.166], [8.412, 5.308, 18.736], [7.57, 9.307, 15.722], [8.151, 0.349, 18.955], [6.423, 9.352, 24.454], [8.174, 1.343, 22.68], [4.674, 6.59, 22.688], [2.944, 8.939, 18.812], [9.921, 0.226, 22.98], [4.639, 3.766, 20.444], [6.422, 6.909, 24.506], [9.924, 6.911, 24.505], [4.68, 9.315, 22.494], [4.671, 4.063, 22.498], [2.923, 0.226, 22.979], [2.922, 0.146, 20.923], [9.964, 5.145, 20.85], [1.173, 1.338, 22.696], [4.46, 9.507, 20.327], [4.675, 8.06, 24.079], [0.356, 7.953, 19.373], [2.924, 9.353, 24.448], [8.174, 2.81, 24.075], [6.516, 1.502, 18.291], [6.373, 2.77, 20.056], [8.174, 4.068, 22.493], [6.428, 1.659, 24.504], [8.173, 8.06, 24.08], [9.922, 4.103, 24.45], [6.426, 0.223, 22.978], [2.916, 5.203, 20.869], [1.16, 0.384, 18.991], [2.81, 1.455, 18.274], [8.158, 9.452, 20.377], [8.432, 7.195, 14.155], [1.174, 2.811, 24.083], [1.41, 5.439, 18.692], [2.925, 5.473, 22.984], [9.919, 9.353, 24.451], [2.636, 0.195, 16.747], [3.303, 3.204, 17.298], [5.673, 4.58, 14.996], [7.902, 4.225, 16.871], [8.599, 2.89, 15.381], [1.366, 4.26, 16.76], [5.877, 8.424, 15.318], [0.939, 2.872, 18.354], [9.798, 6.936, 18.087], [4.668, 5.136, 18.944], [9.891, 5.384, 16.532], [2.13, 0.56, 14.574], [5.267, 7.664, 11.189], [10.271, 7.031, 14.866], [3.151, 6.733, 19.388], [8.855, 8.035, 16.636], [4.502, 4.861, 16.737], [3.67, 6.924, 17.37], [6.435, 2.106, 14.93], [2.971, 2.77, 20.072], [9.944, 2.648, 20.404], [0.761, 2.841, 15.502], [0.868, 7.625, 16.573]]}, "structure_after_r2SCAN": {"cell_angstrom": [10.5, 10.5, 30.0], "elements": "O O O O O O O O O O Si O O Si O Si O Si Si Si O O Si O Si Si O O O O O O O O O Si Si Si Si O O O O Si Si Si Si O O O O O O Si O Si Si Si O Si Si O O O Si O O O O O O O O O Hf O O Hf O O O O Hf Hf O Hf Hf O O O O O O O Hf Hf Hf O O O Hf O O O O Hf O O O O O Hf Hf O O O O Hf O O O Hf Hf O O Hf Hf O O O Hf O Hf O O Hf Hf O Hf O Hf O O O O Zr O Zr O O Zr O O Na O Zr Zr O Zr O Na O O O O", "tags": "111111010110011001101100110001111110100000001100101011010100010101000000212212122222111121121111122112211112221212222211212122112222211111212211111111111111111111111", "positions_angstrom": [[2.223, 4.944, 12.223], [8.402, 7.514, 19.131], [9.827, 10.077, 11.584], [1.401, 0.627, 10.528], [10.202, 4.622, 11.196], [0.898, 2.741, 12.131], [4.453, 9.65, 7.255], [10.656, 0.757, 13.937], [8.537, 1.467, 6.806], [8.86, 6.787, 11.374], [3.539, 4.361, 11.498], [7.376, 3.233, 5.493], [0.946, 4.693, 7.495], [4.73, 8.081, 14.233], [5.815, 10.378, 10.962], [6.876, 3.673, 9.416], [5.668, 2.308, 7.018], [5.812, 8.996, 11.793], [1.734, 2.213, 10.822], [7.638, 4.477, 6.534], [7.627, 4.62, 10.463], [6.937, 2.118, 9.955], [7.037, 1.801, 6.278], [3.736, 7.984, 9.314], [10.329, 1.686, 15.285], [10.491, 10.329, 10.095], [4.227, 7.091, 6.907], [0.634, 2.072, 7.086], [2.06, 8.692, 7.388], [0.25, 8.628, 13.732], [4.864, 4.276, 12.394], [3.789, 5.513, 10.366], [4.681, 6.556, 13.703], [3.29, 8.407, 14.819], [0.194, 5.204, 13.71], [10.15, 5.696, 7.519], [7.892, 7.068, 12.631], [1.544, 3.213, 7.824], [5.978, 0.838, 9.665], [6.539, 0.26, 5.901], [0.088, 8.867, 9.22], [5.784, 6.479, 8.884], [7.687, 3.846, 8.032], [4.573, 2.698, 8.144], [5.594, 5.242, 13.464], [4.626, 6.816, 9.961], [0.469, 8.68, 7.638], [9.09, 5.178, 6.393], [7.266, 8.522, 12.288], [5.279, 3.87, 9.059], [6.948, 5.78, 12.777], [10.352, 9.984, 6.863], [3.254, 2.782, 11.131], [9.915, 9.958, 13.255], [9.738, 0.863, 8.993], [0.719, 4.376, 12.424], [5.798, 6.813, 7.276], [9.038, 5.445, 10.501], [4.536, 1.378, 9.1], [9.944, 0.983, 7.393], [3.575, 8.362, 7.725], [8.474, 10.025, 14.026], [6.461, 5.6, 6.447], [10.285, 0.759, 16.611], [6.073, 9.755, 7.118], [4.888, 9.258, 13.088], [9.519, 5.755, 9.012], [6.605, 8.215, 6.966], [3.15, 3.108, 7.483], [6.627, 10.364, 8.534], [1.504, 2.949, 9.412], [10.481, 7.232, 7.121], [5.09, 1.057, 22.519], [3.118, 4.874, 15.594], [1.588, 7.778, 23.909], [1.585, 9.032, 22.326], [10.348, 10.044, 20.659], [6.836, 5.194, 22.808], [7.15, 0.007, 16.52], [1.59, 6.306, 22.521], [6.836, 3.819, 24.279], [8.584, 9.034, 22.326], [10.337, 5.195, 22.809], [5.089, 2.526, 23.91], [6.944, 4.999, 20.642], [1.56, 3.753, 20.068], [8.736, 3.633, 20.173], [3.285, 7.708, 20.791], [8.587, 6.309, 22.519], [5.571, 7.452, 19.46], [6.522, 2.82, 16.918], [1.59, 3.781, 22.329], [6.784, 9.929, 20.663], [8.773, 2.573, 18.196], [2.857, 8.371, 16.738], [1.766, 9.095, 20.22], [10.361, 1.108, 18.619], [3.339, 1.379, 24.336], [3.337, 3.82, 24.287], [5.093, 0.448, 18.675], [6.898, 6.083, 18.916], [10.333, 1.38, 24.336], [3.339, 6.63, 24.337], [6.874, 5.485, 16.979], [8.754, 5.024, 18.609], [7.798, 8.934, 15.548], [8.561, 0.073, 18.806], [6.837, 9.07, 24.284], [8.588, 1.062, 22.51], [5.088, 6.309, 22.517], [3.321, 8.678, 18.677], [10.335, -0.056, 22.81], [5.038, 3.5, 20.281], [6.836, 6.628, 24.336], [10.337, 6.63, 24.335], [5.093, 9.033, 22.324], [5.084, 3.782, 22.328], [3.337, -0.056, 22.809], [3.343, -0.128, 20.757], [10.363, 4.895, 20.67], [1.586, 1.057, 22.526], [4.875, 9.234, 20.155], [5.089, 7.778, 23.908], [0.682, 7.728, 19.26], [3.338, 9.071, 24.278], [8.587, 2.528, 23.905], [6.925, 1.22, 18.122], [6.764, 2.501, 19.895], [8.587, 3.786, 22.323], [6.842, 1.377, 24.333], [8.586, 7.779, 23.91], [10.336, 3.822, 24.28], [6.84, -0.058, 22.808], [3.328, 4.931, 20.702], [1.579, 0.123, 18.83], [3.213, 1.191, 18.108], [8.577, 9.175, 20.206], [8.54, 7.219, 14.11], [1.587, 2.53, 23.913], [1.778, 5.207, 18.552], [3.338, 5.192, 22.813], [10.332, 9.071, 24.281], [3.049, -0.068, 16.584], [3.672, 2.948, 17.14], [5.873, 4.35, 14.768], [8.304, 3.944, 16.744], [8.981, 2.635, 15.261], [1.724, 4.03, 16.626], [5.99, 8.228, 15.231], [1.328, 2.628, 18.227], [10.145, 6.655, 18.01], [5.062, 4.86, 18.764], [10.238, 5.126, 16.448], [2.454, 0.189, 14.408], [5.287, 7.608, 11.17], [10.438, 6.903, 14.82], [3.564, 6.465, 19.226], [9.154, 7.738, 16.5], [4.857, 4.565, 16.558], [3.992, 6.68, 17.201], [6.933, 1.701, 14.761], [3.383, 2.504, 19.906], [10.343, 2.393, 20.278], [1.135, 2.644, 15.333], [1.133, 7.398, 16.478]]}, "run_times": ["melt and quench of 2 cells with the learned potential PET-MAD, 64 runs (165 atoms): 2,110 to 6,546 s each on 4 vCPUs (AMD EPYC, Intel Xeon).", "r²SCAN relaxation, 128 runs (165 atoms): 109 to 1,124 s each on 16 vCPUs (AMD EPYC, Intel Xeon).", "HSE06 single point, 4 runs (165 atoms): 453 to 757 s each on 16 vCPUs (AMD EPYC)."]}